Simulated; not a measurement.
{"formula": "MnPd5", "space_group": "P-62m", "property": "magnetic moments under pressure", "method": {"name": "r²SCAN, from cells of slightly less and more volume with the shape and atoms relaxed, at 0 K", "program": "dft", "known_error": "In our tests of r²SCAN on three strongly magnetic metals, the net moment's fall with pressure was within 12% of the measured one in two of them, but three times too small in YFe₂, and in 29 crystals whose d ln m/d ln V was 1 or more, another meta-GGA found no magnetic order in half, and typically differed by a factor of two in the rest."}, "notes": ["The remaining notes are on the crystal's structure and ground state.", "r²SCAN can give a metal moments that are too large, or that the real one lacks, and can choose the wrong order."], "values": {"log_moment_slope_with_log_volume": 0.15, "hydrostatic_bulk_modulus_GPa": 167}, "structure": {"cell": {"a": 4.799, "c": 4.501}, "sites": [["Mn", "1a", 0, 0, 0], ["Pd", "2c", "1/3", "2/3", 0], ["Pd", "3g", 0.3333, 0, 0.5]], "relaxed_in": "r²SCAN", "starting_structure": "a calculated one from the Open Quantum Materials Database"}, "ground_state": {"method": "r²SCAN", "program": "dft", "energy_above_hull_meV_per_atom": 30, "magnetic_order": "ferromagnetic"}, "notes_on_the_results": {"notes": ["With 2% less and more volume (steps of 0.02 in ln V), and the shape and atoms relaxed, in the same magnetic order, the pressure changes by +3.53 and −3.17 GPa, which is a bulk modulus of 167 GPa. Each 1% of volume changes a by 0.34% and c by 0.32%.", "The integral of the spin density's size, which is 0.97 μB per atom, changes by −0.31% when squeezed and by +0.28% when stretched, so d ln m/d ln V is 0.15. The net moment changes by −0.014 and +0.013 μB per formula unit.", "The remaining notes are on the crystal's structure and ground state.", "The crystal lies 30 meV per atom above another structure of this formula, one built by analogy with a form of FePd₅, in space group Cmmm."]}, "run_times": {"this_property": ["r²SCAN relaxation in a fixed cell, 5 runs (6 atoms, 11×11×11 k-mesh, spin-polarised): from 11 s (1 step) to 31 s (3 steps) on 16 vCPUs, summing to 94 s."]}}